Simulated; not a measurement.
{"material": "amorphous Ta₆₁Y₂₁Si₁₈ oxide", "family": "amorphous high-κ oxides", "design": {"base": "Ta", "second": "Si", "second_percent": 18, "third": "Y", "third_percent": 21, "fourth": null, "fourth_percent": 0, "nitrogen": 0}, "nominal_atomic_percent": {"O": 68.75, "Si": 5.62, "Ta": 19.06, "Y": 6.56}, "method": "One cell of this glass, which learned potentials quenched from the melt and DFT then relaxed. One cell's values scatter about the glass's. Springs kept the hot anions from pairing. So fast a quench leaves more disorder than a real glass has, and the composition may really crystallise or unmix. VASP then calculated the cells in r²SCAN+rVV10 at one k-point, without spin. A cell counts as relaxed if no force is over 0.15 eV/Å. A learned potential proposes how the ions follow a strain or a field, and directions in which it slides are pinned. That can leave one cell's modulus a fifth too high. The moduli are Voigt's averages, an upper bound. Neighbours are counted within 1.32 times the cation's usual distance to its three nearest anions, and their means are over the cations. The mean bond length averages each kind of bond's median. The formation energy is from the elements' crystals and molecules, whose runs had their own cutoff and k-meshes, with no correction. The electrons' responses are plain r²SCAN's. The spectrum is of independent electrons on a finer mesh, with the empty bands raised by HSE06's shift. Tauc's line is fitted where α is 30,000 to 200,000 per cm, and no gap is given where it ends well below the cells' lowest transitions. The index is at 633 nm, from ε∞ in a finite field, with that spectrum's dispersion.", "check_against_measurements": {"summary": "Against measurements on dense films and bulk glasses of oxides and oxynitrides, this method's mean error, and its root-mean-square error in a change, were: density 1% low and 5% (45 cases); Young's modulus 18% low and 21% (29 cases); index 1% high and 3% (34 cases); dielectric constant κ 3% low and 37% (76 cases); Tauc gap 13% low and 23% (31 cases, and 1 with no value). Over amorphous materials of all sorts, they were 1% high and 2% for 50 bond lengths, and 1% high and 13% for 53 coordination numbers. No formation energy or thermal conductivity was compared.", "properties": {"density": {"bar": "met", "least_change_taken_as_resolved": "12%"}, "Young's modulus": {"bar": "missed, with an error in a change of 21% (23% among films), against a bar of 11% and 64% for predicting no change", "least_change_taken_as_resolved": "26%"}, "refractive index": {"bar": "missed, with an error in a change of 4.1% among films, against a bar of 3.5% and 19% for predicting no change", "least_change_taken_as_resolved": "7%"}, "dielectric constant κ": {"bar": "missed, with an error in a change of 37% (45% among films), against a bar of 15% and 90% for predicting no change", "least_change_taken_as_resolved": "57%"}, "Tauc gap": {"bar": "missed, with an error in a change of 23%, against a bar of 9% and 39% for predicting no change", "least_change_taken_as_resolved": "26%"}, "mean bond length": {"bar": "missed, with an error in a change of 2.7% among films, against a bar of 2% and 22% for predicting no change", "least_change_taken_as_resolved": "4%"}, "mean coordination number": {"bar": "missed, with an error in a change of 13% (15% among films), against a bar of 10% and 69% for predicting no change", "least_change_taken_as_resolved": "17%"}}}, "atoms_in_the_cell": {"O": 71, "Si": 6, "Ta": 20, "Y": 6}, "density_g_per_cm3": 6.541, "youngs_modulus_gpa": 92.877, "mean_coordination": 5.375, "mean_bond_length_angstrom": 2.005, "formation_energy_ev_per_atom": -3.162, "bulk_modulus_gpa": 73.769, "shear_modulus_gpa": 35.994, "failures": [], "structure_from_the_learned_potential": {"cubic_cell_side_angstrom": 11.174, "positions_angstrom": {"O": [[1.038, 10.335, 9.657], [5.687, 2.707, 3.226], [4.335, 6.986, 8.381], [0.162, 9.738, 0.709], [0.31, 8.078, 2.668], [4.592, 0.271, 3.544], [8.153, 4.904, 6.713], [9.003, 7.913, 0.888], [1.468, 1.922, 10.772], [0.525, 0.77, 1.79], [3.289, 1.362, 8.949], [1.089, 8.594, 7.613], [6.532, 9.59, 2.815], [1.571, 8.241, 5.076], [5.008, 7.546, 3.962], [8.727, 8.757, 6.014], [0.378, 1.214, 8.261], [3.211, 4.244, 11.082], [10.434, 6.859, 5.19], [3.576, 4.045, 4.433], [6.85, 2.546, 5.829], [7.892, 0.648, 7.485], [9.221, 3.828, 1.105], [6.317, 5.06, 4.661], [3.409, 2.281, 6.202], [3.507, 6.159, 5.816], [3.97, 0.624, 0.354], [6.611, 9.521, 7.269], [11.055, 5.85, 7.872], [1.167, 5.129, 5.216], [2.094, 0.79, 4.287], [1.223, 3.249, 6.866], [6.083, 0.905, 9.496], [4.915, 5.164, 2.261], [10.907, 5.662, 2.781], [7.978, 3.097, 10.075], [0.053, 2.868, 3.92], [8.887, 10.723, 1.471], [9.441, 9.781, 3.616], [2.572, 6.364, 3.081], [10.218, 10.057, 8.017], [4.214, 6.695, 0.248], [0.128, 4.04, 9.744], [2.674, 8.416, 10.458], [1.03, 5.923, 11.088], [7.297, 10.903, 5.019], [5.191, 9.72, 10.86], [5.696, 4.832, 7.167], [8.225, 1.682, 3.447], [8.029, 9.81, 10.159], [4.001, 9.693, 5.218], [9.503, 2.689, 7.3], [3.497, 9.07, 2.146], [0.763, 3.515, 1.645], [8.899, 4.207, 4.069], [3.249, 4.592, 7.942], [5.337, 2.973, 0.598], [9.054, 5.634, 10.256], [5.332, 0.487, 6.505], [6.65, 7.132, 6.325], [10.426, 0.33, 5.752], [10.7, 7.975, 9.701], [6.419, 7.521, 10.343], [8.265, 7.644, 8.353], [5.368, 4.835, 9.598], [6.588, 0.693, 1.656], [2.424, 11.13, 6.677], [9.944, 0.872, 10.438], [3.081, 2.305, 2.27], [6.993, 5.061, 0.519], [4.082, 9.646, 8.612]], "Si": [[7.621, 8.259, 6.994], [6.808, 10.971, 6.56], [6.783, 5.552, 6.153], [8.276, 4.35, 11.042], [4.623, 5.371, 8.289], [0.217, 9.205, 8.813]], "Ta": [[1.443, 3.811, 11.094], [10.034, 9.116, 1.873], [1.413, 1.866, 2.959], [8.152, 8.03, 10.224], [0.398, 0.36, 10.992], [2.079, 1.578, 7.58], [9.893, 0.797, 7.383], [5.068, 4.917, 0.357], [7.856, 10.97, 3.162], [4.867, 1.621, 1.758], [2.698, 4.314, 6.078], [3.8, 0.501, 5.321], [4.755, 9.333, 3.408], [10.22, 4.024, 2.713], [7.172, 3.159, 4.191], [0.787, 6.8, 4.192], [4.456, 8.178, 10.061], [10.865, 5.951, 9.664], [4.512, 0.03, 9.787], [4.223, 5.795, 3.864]], "Y": [[3.119, 8.358, 6.812], [10.705, 9.201, 5.787], [2.124, 7.601, 1.151], [7.392, 3.037, 7.894], [10.364, 4.541, 6.272], [7.801, 0.676, 10.947]]}}, "structure_relaxed_by_dft": {"cubic_cell_side_angstrom": 11.147, "positions_angstrom": {"O": [[1.048, 10.293, 9.624], [5.68, 2.705, 3.22], [4.326, 6.962, 8.367], [0.191, 9.704, 0.701], [0.321, 8.065, 2.663], [4.585, 0.272, 3.534], [8.099, 4.884, 6.727], [8.997, 7.878, 0.885], [1.474, 1.916, 10.757], [0.485, 0.766, 1.782], [3.295, 1.386, 8.921], [1.085, 8.541, 7.602], [6.552, 9.554, 2.8], [1.57, 8.254, 5.053], [5.009, 7.528, 3.974], [8.69, 8.74, 5.969], [0.37, 1.207, 8.285], [3.231, 4.223, 11.045], [10.409, 6.857, 5.192], [3.543, 4.037, 4.409], [6.843, 2.527, 5.813], [7.856, 0.639, 7.49], [9.201, 3.797, 1.111], [6.295, 5.054, 4.64], [3.376, 2.274, 6.172], [3.479, 6.147, 5.803], [3.969, 0.609, 0.35], [6.589, 9.5, 7.251], [11.058, 5.83, 7.84], [1.141, 5.11, 5.191], [2.081, 0.738, 4.26], [1.186, 3.228, 6.838], [6.071, 0.972, 9.444], [4.909, 5.166, 2.242], [10.878, 5.654, 2.78], [7.965, 3.078, 10.059], [0.054, 2.848, 3.937], [8.881, 10.701, 1.455], [9.444, 9.787, 3.615], [2.564, 6.35, 3.078], [10.187, 10.026, 7.994], [4.208, 6.675, 0.216], [0.12, 4.017, 9.739], [2.7, 8.447, 10.453], [1.054, 5.909, 11.057], [7.256, 10.909, 5.004], [5.248, 9.725, 10.798], [5.617, 4.791, 7.108], [8.243, 1.708, 3.424], [8.035, 9.775, 10.132], [4.015, 9.672, 5.212], [9.451, 2.692, 7.322], [3.515, 9.048, 2.134], [0.771, 3.511, 1.664], [8.898, 4.223, 4.104], [3.192, 4.579, 7.946], [5.349, 2.96, 0.591], [9.037, 5.613, 10.226], [5.299, 0.507, 6.524], [6.605, 7.11, 6.329], [10.385, 0.358, 5.758], [10.652, 7.956, 9.69], [6.419, 7.49, 10.319], [8.258, 7.612, 8.318], [5.39, 4.791, 9.546], [6.585, 0.691, 1.673], [2.397, 11.092, 6.673], [9.907, 0.843, 10.373], [3.075, 2.294, 2.261], [6.993, 5.056, 0.525], [4.088, 9.638, 8.578]], "Si": [[7.599, 8.237, 6.968], [6.772, 10.956, 6.551], [6.739, 5.53, 6.148], [8.271, 4.335, 11.019], [4.587, 5.341, 8.27], [0.208, 9.17, 8.79]], "Ta": [[1.454, 3.805, 11.082], [10.015, 9.105, 1.861], [1.396, 1.849, 2.955], [8.165, 7.991, 10.195], [0.397, 0.353, 10.948], [2.054, 1.581, 7.568], [9.85, 0.807, 7.4], [5.072, 4.902, 0.342], [7.856, 10.961, 3.157], [4.854, 1.614, 1.762], [2.665, 4.304, 6.061], [3.776, 0.489, 5.312], [4.774, 9.311, 3.397], [10.198, 4.008, 2.722], [7.168, 3.169, 4.184], [0.786, 6.798, 4.176], [4.482, 8.17, 10.033], [10.855, 5.924, 9.63], [4.513, 0.054, 9.742], [4.222, 5.777, 3.856]], "Y": [[3.107, 8.339, 6.793], [10.673, 9.204, 5.76], [2.117, 7.607, 1.142], [7.298, 2.995, 7.918], [10.303, 4.526, 6.255], [7.769, 0.672, 10.91]]}}, "run_times": ["melt and quench on the learned potential PET-MAD-S 1.6 (with VASP's single points, to correct its pressure), 6 runs (99 to 103 atoms): 4,385 to 7,618 s each on 4 vCPUs (AMD EPYC, Intel Xeon).", "r²SCAN+rVV10 relaxation in VASP, 6 runs (99 to 103 atoms): 303 to 666 s each on 16 vCPUs (AMD EPYC, Intel Xeon).", "r²SCAN response to a field in VASP, 4 runs (99 to 103 atoms): 1,424 to 4,825 s each on 16 vCPUs (AMD EPYC, Intel Xeon).", "r²SCAN+rVV10 force constants in VASP, 4 runs (99 to 103 atoms): 772 to 1,101 s each on 16 vCPUs (AMD EPYC).", "r²SCAN+rVV10 elastic constants in VASP, 5 runs (99 to 103 atoms): 817 to 1,251 s each on 16 vCPUs (AMD EPYC).", "HSE06 levels in VASP, 4 runs (99 to 103 atoms): 309 to 2,126 s each on 16 vCPUs (AMD EPYC).", "r²SCAN optical spectrum in VASP, 4 runs (99 to 103 atoms): 732 to 1,178 s each on 16 vCPUs (AMD EPYC, Intel Xeon).", "r²SCAN+rVV10 elastic constants in VASP, with no result: 1,690 s on 16 vCPUs (AMD EPYC)."]}